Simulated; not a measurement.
{"material": "amorphous In₁₇Te₈₃", "family": "selector and phase-change alloys", "design": {"base": "Te", "second": "In", "second_percent": 17, "third": null, "third_percent": 0, "fourth": null, "fourth_percent": 0}, "nominal_atomic_percent": {"In": 17.0, "Te": 83.0}, "method": "One cell of this glass. A learned potential (a NEP) made a melt of about 100 atoms at 1400 K. The DFT code then cooled it on r²SCAN+rVV10's own forces, from 1200 to 300 K at 14 K/ps under 0.3 GPa, at Γ, with large-core PAW datasets, a cutoff of 300 eV, a smearing of 0.15 eV, steps of 12 fs and a loose convergence of the electrons. It then relaxed the atoms and the volume at 0 K, with its usual datasets. One cell's values scatter about the glass's. The load was chosen to bring six trial glasses near their measured densities when a learned potential cooled them. So fast a quench leaves more disorder than a real glass has, and the composition may really crystallise or unmix. The DFT code calculated the cells in r²SCAN+rVV10 at Γ, without spin. A cell counts as relaxed if no force is over 0.15 eV/Å. A learned potential proposes how the ions follow a strain or a field, and directions in which it slides are pinned. That can leave one cell's modulus a fifth too high. The moduli are Voigt's averages, an upper bound. Neighbours are counted within 0.4 Å of the sum of their covalent radii but not across four-membered rings, and their means are over the atoms. The mean bond length averages each kind of bond's median. The formation energy is from the elements' crystals, in the same build and at the same cutoff but on their own k-meshes, with no correction. The electrons' responses are plain r²SCAN's. ε∞ and the Born charges are by perturbation theory, on a shifted 2×2×2 mesh. The spectrum is the DFT code's, of independent electrons on a 2×2×2 mesh, with the empty bands raised by HSE06's shift. Tauc's line is fitted where α is 100,000 to 400,000 per cm. The index is at 1550 nm, from that spectrum alone. The index leaves out the defects' absorption, below the Tauc gap or under 0.25 eV in r²SCAN. From that cut up to the foot of the range of Tauc's fit, or to 0.2 eV above the cut if that is higher, ε₂ is capped by a curve of Tauc's form, (1 − cut/E)², which is scaled to meet the spectrum there, so that ε₂ falls to zero with no step. That shape is a choice. The cut, and the share of ε₂ that the cap keeps, are the whole glass's. A nearly gapless cell's index can be a fifth from the others'. In plain r²SCAN this cell's gap is 0.68 eV at Γ, but 0.49 eV on the spectrum's mesh, so a gap at Γ overstates its band gap.", "check_against_measurements": "None of these values has been checked against measurements.", "atoms_in_the_cell": {"In": 18, "Te": 86}, "density_g_per_cm3": 5.651, "youngs_modulus_gpa": null, "mean_coordination": 2.75, "mean_bond_length_angstrom": 2.845, "formation_energy_ev_per_atom": -0.07, "static_dielectric_constant": 31.018, "refractive_index": 4.252, "tauc_gap_ev": 0.721, "bulk_modulus_gpa": null, "shear_modulus_gpa": null, "electronic_dielectric_constant": 15.814, "hse06_gap_between_levels_at_gamma_ev": 0.972, "failures": [], "structure_relaxed_by_dft": {"cubic_cell_side_angstrom": 15.649, "positions_angstrom": {"In": [[15.362, 14.265, 1.136], [10.054, 5.17, 3.712], [15.52, 13.387, 5.039], [1.056, 0.392, 12.749], [14.489, 3.348, 10.968], [5.295, 2.497, 12.563], [15.244, 15.469, 8.524], [4.319, 15.558, 0.396], [9.658, 0.637, 6.158], [6.824, 6.187, 13.549], [8.201, 0.075, 14.695], [11.947, 13.142, 3.04], [7.889, 7.872, 1.844], [11.696, 4.096, 6.617], [12.631, 5.851, 14.144], [5.467, 3.564, 8.713], [0.796, 11.301, 13.049], [12.631, 1.444, 14.396]], "Te": [[0.504, 3.189, 13.47], [9.895, 9.39, 3.061], [14.58, 6.507, 2.174], [5.966, 9.383, 0.523], [6.645, 13.992, 0.584], [10.358, 14.674, 8.45], [14.825, 8.868, 8.629], [8.2, 9.968, 5.286], [1.714, 13.375, 11.335], [9.564, 3.034, 8.276], [4.537, 11.622, 9.521], [7.456, 3.752, 6.591], [6.099, 1.326, 10.153], [10.084, 12.84, 12.287], [4.384, 6.441, 0.024], [3.422, 1.985, 3.866], [1.335, 8.399, 2.328], [11.293, 9.878, 9.673], [13.281, 10.656, 2.772], [4.448, 11.856, 13.458], [13.945, 9.663, 6.099], [13.519, 11.845, 13.133], [15.318, 4.751, 4.238], [9.51, 12.334, 7.001], [3.257, 3.837, 15.525], [11.59, 9.399, 0.366], [12.618, 13.212, 10.824], [2.932, 3.714, 7.521], [3.716, 8.124, 8.392], [8.78, 15.264, 11.978], [11.993, 2.02, 11.661], [4.888, 9.851, 3.095], [9.603, 13.708, 4.523], [10.37, 7.85, 13.939], [14.222, 3.54, 15.472], [4.278, 4.362, 5.198], [11.887, 5.695, 9.634], [6.59, 11.814, 3.973], [7.223, 8.9, 12.916], [13.893, 15.186, 3.37], [7.7, 6.878, 7.536], [14.039, 6.134, 11.488], [3.425, 15.363, 7.784], [4.566, 9.399, 12.196], [1.178, 8.964, 11.519], [7.142, 2.679, 14.704], [6.831, 0.922, 5.935], [8.91, 5.95, 15.513], [6.45, 9.852, 8.395], [7.273, 5.631, 3.385], [10.574, 3.816, 13.34], [12.745, 0.93, 8.044], [11.289, 6.66, 5.714], [8.297, 4.872, 11.406], [1.906, 11.941, 3.859], [14.193, 3.53, 7.881], [2.196, 15.057, 2.095], [11.945, 5.179, 1.48], [9.846, 7.368, 10.369], [6.041, 6.048, 9.977], [2.427, 11.307, 15.334], [10.648, 0.445, 0.563], [1.369, 7.78, 5.134], [3.836, 0.122, 13.3], [4.321, 5.15, 12.277], [14.49, 14.887, 14.153], [4.667, 13.052, 7.047], [13.47, 12.333, 6.647], [6.824, 0.107, 3.209], [8.582, 11.355, 10.18], [1.05, 1.623, 10.144], [15.052, 11.493, 0.793], [11.082, 13.364, 0.36], [11.034, 2.422, 4.363], [1.043, 6.857, 8.137], [6.381, 13.236, 10.875], [5.201, 2.475, 1.461], [1.122, 0.105, 6.179], [14.195, 8.266, 14.906], [0.803, 2.553, 2.969], [0.851, 7.022, 13.436], [2.496, 10.298, 5.979], [12.687, 9.311, 12.081], [15.407, 12.797, 9.372], [3.452, 6.644, 2.627], [5.251, 7.219, 6.175]]}}, "notes_on_the_results": {"why_null": "Values of youngs_modulus_gpa, bulk_modulus_gpa and shear_modulus_gpa that aren't known to be sound are left out."}, "run_times": ["melt and quench on a learned NEP in LAMMPS, and an anneal on PET-MAD-S 1.6, of which only 4 hot melts are used here, 6 runs (97 to 104 atoms): 1,021 to 1,131 s each on 4 vCPUs (AMD EPYC).", "r²SCAN+rVV10 dynamics in the DFT code, for one of a quench's four stages, 16 runs (97 to 104 atoms): 161 to 216 s each on one H100.", "r²SCAN+rVV10 relaxation, 4 runs (97 to 104 atoms): 192 to 350 s each on 8 vCPUs (Intel Xeon).", "r²SCAN optical spectrum and HSE06 levels in the DFT code, 4 runs (97 to 104 atoms): 143 to 471 s each on 16 vCPUs (AMD EPYC, Intel Xeon).", "r²SCAN+rVV10 elastic constants in the DFT code, with the ions' moves proposed by the learned potential PET-MAD-S 1.6, 4 runs (97 to 104 atoms): 187 to 363 s each on 16 vCPUs (AMD EPYC, Intel Xeon).", "r²SCAN response to a field in the DFT code, 3 runs (97 to 104 atoms): 24 to 33 s each on one H100.", "r²SCAN+rVV10 force constants in the DFT code, along moves proposed by the learned potential PET-MAD-S 1.6, 3 runs (97 to 104 atoms): 107 to 211 s each on 16 vCPUs (AMD EPYC)."]}